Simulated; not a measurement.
{"formula": "SrSbS2F", "space_group": "P-1", "property": "point defect", "of": {"defect": "Ni on Sb's site", "site": ["Sb", "2i", 0.2735, 0.5975, 0.6318]}, "method": {"name": "r²SCAN+rVV10 supercell at one k-point, searched from several starting structures in PBEsol, corrected for its size, and set against HSE06's band edges", "program": "VASP 6.6.1, with our DFT code for the band edges and the permittivity, and pydefect 0.10.1 for the correction", "known_error": "Twenty-nine levels of Ti to Cu, nearly all in tetrahedral semiconductors, were 0.2 eV from measured ones on average, but both in gaps of over 3.5 eV were 0.8 too high; formation energies were 0.5 eV off for Schottky and Frenkel pairs, nearly all in halides, and a like calculation of neutral oxygen vacancies was 0.8 eV off."}, "notes": ["Charges from +1 to −3 were calculated, in a supercell of 80 atoms whose images lie 11.7 Å apart. There, at one mean-value k-point, away from Γ, VASP relaxed 28 defect structures with PBEsol, and then, with r²SCAN+rVV10, the best at each charge that the defect held. A relaxation stops, often at its first step in the second functional, once it is predicted to gain under 4 meV more in the first or 8 meV in the second, and that gain is counted. One that runs out of steps may have up to 50 meV left. The size correction (after Kumagai and Oba) uses a static permittivity of 10.0 to 14.3 by axis. Of two sites it is on the one that is lowest at a charge of −1, by 0.03 eV in PBEsol. Its other charges were started only there, and on another site its levels may differ.", "Only the nearest neighbours are listed, so longer bonds may be left out.", "The remaining notes are on the crystal's structure and ground state.", "The gap in r²SCAN+rVV10 is typically 20 to 30% too narrow, by our tests."], "caution": "Some of these results are doubtful; see the notes after them.", "values": {"stable_charges": null, "transition_levels": null, "formation_energy_with_fermi_level_at_valence_band_top_eV": null, "formation_energy_with_fermi_level_in_mid_gap_eV": null}, "structure": {"cell": {"a": 5.785, "b": 5.857, "c": 13.34, "alpha": 85.58, "beta": 86.12, "gamma": 89.84}, "sites": [["Sr", "2i", 0.2318, 0.4792, 0.106], ["Sr", "2i", 0.2682, 0.0162, 0.8939], ["Sb", "2i", 0.2295, 0.9635, 0.3688], ["Sb", "2i", 0.2735, 0.5975, 0.6318], ["S", "2i", 0.1599, 0.3813, 0.3772], ["S", "2i", 0.2186, 0.9615, 0.1909], ["S", "2i", 0.2809, 0.5278, 0.8093], ["S", "2i", 0.335, 0.0203, 0.6291], ["F", "2i", 0.0001, 0.2489, 0.9993], ["F", "2i", 0.5, 0.2516, 0.9992]], "relaxed_in": "r²SCAN+rVV10", "starting_structure": "a calculated one from the Open Quantum Materials Database"}, "ground_state": {"method": "r²SCAN+rVV10", "program": "our DFT code", "energy_above_hull_meV_per_atom": 0, "magnetic_order": "none"}, "notes_on_the_results": {"notes": ["The band edges are HSE06's, by our DFT code, 2.1 eV apart. Aligned by the mean electrostatic potential, HSE06's valence-band top lies 0.31 eV below r²SCAN+rVV10's, and its conduction-band bottom 0.16 eV above r²SCAN+rVV10's, whose gap is 1.59 eV with the supercell's settings. These values leave out spin–orbit coupling, which hardly changes the ground state's gap. Unless it is said below, a deep level stays put while those edges move, so its depth changes by that edge's shift.", "The defect's levels aren't settled, since at a charge of +1 and −3 a run didn't finish or didn't settle.", "The study goes on without counting those runs of the defect, so none of the numbers below is settled. As the Fermi level rises through the gap, the defect's charge goes from +1 to 0, then −1. (+1/0) lies 0.23 eV above the valence-band top and 1.83 eV below the conduction-band bottom. (0/−1) lies 0.96 eV above the valence-band top and 1.10 eV below the conduction-band bottom.", "At a charge of −1, with two unpaired electrons and 78% of the atoms' spin on one Ni, it has 3 S at 2.13 to 2.24 Å, where Sb had 3 S at 2.38 to 2.52 Å, and lies 0.7 Å off the site. At a charge of 0, with three unpaired electrons and 59% of the atoms' spin on one Ni, it has 4 S at 2.10 to 2.42 Å, where Sb had 3 S at 2.38 to 2.52 Å, and lies 1.7 Å off the site. At a charge of +1, with two unpaired electrons and 52% of the atoms' spin on one Ni, it has 3 S at 2.03 to 2.12 Å, where Sb had 3 S at 2.38 to 2.52 Å, and lies 0.9 Å off the site.", "Formation energy, not settled: 1.66 eV with the Fermi level in mid-gap (1.51 eV at the valence-band top and 0.63 eV at the conduction-band bottom), under the conditions of growth that favour the defect most, with chemical potentials, counted from the elements at 0 K, of −0.78 eV for Ni and −0.64 eV for Sb, in equilibrium with solid SrF₂ from the Materials Project, solid Ni₃S₄ from the Materials Project, solid NiS₂ from the Materials Project and solid SrS from the Materials Project.", "At a charge of 0 the defect can capture an electron from the conduction-band bottom, which frees 1.10 eV. Its luminescence isn't settled, since its levels aren't, so these numbers are only for information. The atoms then move, by 9.5 amu^½ Å in mass-weighted distance, and give 0.57 eV to phonons, so the emission peaks at 0.54 eV. Of that relaxation, 0.16 eV is the correction for the cell's size, mostly for the ions' polarisation beyond it. The motion and its forces are only those within the cell. By the forces that set off that motion, the phonons' mean energy is 23 meV, and so the Huang–Rhys factor is 24. That makes the band 0.27 eV wide at half its height in the cold, and 0.42 eV at 300 K. The two states' parabolas cross 0.13 eV up, which is the classical barrier to capture without light. Any error in HSE06's gap passes into these energies.", "At a charge of +1 and −3 at least one starting structure didn't settle, or rearranged the whole cell, and is left out. Where Ni has a partly filled d or f shell, its levels are less sure, since r²SCAN misplaces such a shell. The spin isn't settled, since with no unpaired electrons the charge of +1 lies only about 0.03 eV higher than with two."]}, "run_times": {"this_property": ["Our DFT code, r²SCAN single point (20 atoms, 24 k-points): 19 s on 4 vCPUs (AMD EPYC).", "Our DFT code, r²SCAN single point (20 atoms, 100 k-points): 16 s on 16 vCPUs (AMD EPYC).", "Our DFT code, r²SCAN single point with band energies, 3 runs (20 atoms, 24 k-points): from 8 s (bands at 15 k-points) to 13 s (bands at 70 k-points) on 16 vCPUs (AMD EPYC), summing to 33 s.", "Our DFT code, HSE06 single point with band energies (20 atoms, 24 k-points, bands at 3 k-points): 2.0 min on 32 vCPUs (Intel Xeon).", "Our DFT code, r²SCAN single point with band energies (20 atoms, 50 k-points, bands at 4 k-points): 13 s on 16 vCPUs (Intel Xeon).", "Our DFT code, r²SCAN DFPT Γ-point phonons, permittivity and Born charges with their ground state (20 atoms, 36 k-points, further k-points of its own for the field's response): 4.0 min on 16 vCPUs (Intel Xeon).", "pydefect, finite-size charge corrections, 28 runs: 2 to 3 s each on 4 vCPUs, summing to 66 s.", "Its runs, timed or not, include those on the perfect crystal, and any on an element, but not those behind its hull of competing phases."]}}